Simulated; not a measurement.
{"material": "CuPd(110) on HfO₂(110) (polar orthorhombic hafnia structure)", "family": "metal films on oxides and halides", "design": {"metal": "CuPd(110)", "substrate": "o-HfO2(110)"}, "interface": "CuPd(110) on HfO₂(110) (polar orthorhombic hafnia structure)", "metal_structure": "caesium chloride", "model": "A clean film on a clean face, at 0 K. It is strained to a common cell with at least six of its atoms to a layer, and never to a smaller one or a multiple of that, even where the two lattices match, so it usually meets the face at many different sites. The work of adhesion is the work to part them, or twice the metal's surface energy if that is less. The contact angle follows from it by the Young–Dupré equation.", "method": "r²SCAN+rVV10 with PAW at 450 eV, in the DFT code. The learned potential PET-MAD searched for the face's reconstruction and the film's placing, and DFT relaxed the lowest that it found, with the ceramic's lower half held and the film's outer layers rigid. There is no dipole correction. Each material's crystal and surface energy, and an insulator's band edges, were calculated once beforehand, and aren't among this design's timed runs.", "check_against_measurements": {"summary": "The work of adhesion was compared with published wetting, mostly read at second hand (Harding 1970, Ogino 1973, Li 1992, Gladkikh 2015, and others). Nearly all is of liquid drops, whose works were divided by 0.78, the median ratio of the liquids' measured tensions to the calculated surface energies. On 46 pairs, changes were 0.73 J/m² off, against 0.84 for predicting none, but changes of substrate alone were no better than predicting none, and Fe, Co and Ni on silica came out about 1 J/m² too low. So the least change is supported only for a change of metal. A single contact angle, fitted to all pairs, does better, at 0.60. Pairs that reacted in the laboratory were left out, though some are allowed here, such as Ti on MgO. The angle was not scored, and the height and the barrier are unchecked. Three pairs that were found later, on Y₂O₃ and BaTiO₃, were missed by 0.4 to 0.6 J/m², and leave those figures nearly as they are. Only 16 of the listed crystals were compared, so the rest are unchecked, as are films of Sb, Bi and compounds.", "properties": {"work of adhesion": {"bar": "missed, with an error in a change of 0.73 J/m² where at most 0.45 was allowed, and 73% of signs right where 80% were needed", "least_change_taken_as_resolved": "0.8 J/m²"}}, "failed": {"a work of adhesion's change between two substrates": "an error in a change of 0.68 J/m², against a bar of 0.45 and 0.60 for predicting no change"}}, "warnings": ["The film is perfectly ordered, and none of its elements is let gather at a face. Its contact angle is only formal."], "work_of_adhesion_J_per_m2": 1.65, "work_to_part_J_per_m2": 1.65, "work_to_part_before_sides_relax_J_per_m2": 1.98, "work_to_part_by_PET_MAD_J_per_m2": 1.16, "given_back_as_sides_relax_J_per_m2": {"film": 0.12, "ceramic": 0.21}, "contact_angle_degrees": 99, "metal_surface_energy_J_per_m2": 1.95, "ceramic_surface_energy_mean_of_both_faces_J_per_m2": 2.02, "first_layer_above_highest_ceramic_atom_angstrom": 2.06, "first_layer_to_nearest_ceramic_atom": {"Cu–O": {"least_angstrom": 1.95, "mean_angstrom": 2.41, "film_atoms": 3, "film_atoms_near_the_least": 2, "near_means_within_angstrom": 0.35}, "Cu–Hf": {"least_angstrom": 2.93, "mean_angstrom": 3.2, "film_atoms": 3, "film_atoms_near_the_least": 2, "near_means_within_angstrom": 0.35}, "Pd–O": {"least_angstrom": 2.29, "mean_angstrom": 2.86, "film_atoms": 3, "film_atoms_near_the_least": 1, "near_means_within_angstrom": 0.35}, "Pd–Hf": {"least_angstrom": 2.65, "mean_angstrom": 2.95, "film_atoms": 3, "film_atoms_near_the_least": 2, "near_means_within_angstrom": 0.35}}, "in_the_top_angstrom_of_a_cell_of_the_bare_face": "4 O and 2 Hf", "area_angstrom2": 36.6, "film_principal_strains": [-0.0023, -0.018], "angle_as_laid_between_film_shortest_in_plane_bond_and_face_shortest_repeat_degrees": 0.0, "k_mesh": [5, 4, 1], "electron_barrier_with_HSE06_edges_eV": 3.16, "ceramic_HSE06_gap_on_its_mesh_eV": 6.14, "barrier_range_over_the_middle_atoms_eV": 0.31, "barrier_definition": "The bulk's HSE06 conduction edge, lined up on the electrostatic potential at the slab's middle atoms, less the slab's r²SCAN+rVV10 Fermi level. The range is the span of those atoms' line-ups. That span is between single sites of a thin, relaxed slab, and isn't the mean's error. In 173 test designs the innermost atoms alone moved the mean by at most about 0.25 eV.", "bulk_HSE06_and_r2SCAN_edges_seconds_on_16_CPUs": 103, "crystals": ["HfO₂ is indexed in Pca21, with a = 5.230 Å, b = 5.018 Å, c = 5.045 Å, as DFT relaxed it. It started from the Materials Project's entry mp-685097, which PET-MAD relaxed first.", "CuPd is indexed in Pm-3m, with a = 2.966 Å, as DFT relaxed it. It started from the Crystallography Open Database's entry 9008813, which PET-MAD relaxed first."], "structure_relaxed_by_PET_MAD": {"cell_angstrom": [[0.0, 5.045, 0.0], [-7.248, 0.0, 0.0], [0.0, 0.0, 28.899]], "elements": ["O", "O", "O", "Hf", "Hf", "O", "O", "Hf", "Hf", "O", "O", "O", "O", "O", "O", "Hf", "Hf", "O", "O", "Hf", "Hf", "O", "O", "O", "O", "O", "O", "Hf", "Hf", "O", "O", "Hf", "Hf", "O", "O", "O", "Pd", "Pd", "Pd", "Cu", "Cu", "Cu", "Pd", "Pd", "Pd", "Cu", "Cu", "Cu", "Pd", "Pd", "Pd", "Cu", "Cu", "Cu", "Pd", "Pd", "Pd", "Cu", "Cu", "Cu"], "positions_angstrom": [[-2.454, 1.201, 5.5], [-6.848, 3.395, 5.515], [-2.361, 3.814, 5.672], [-4.039, 0.007, 5.947], [-0.706, 4.972, 5.973], [-5.944, 0.827, 6.04], [-4.441, 3.233, 6.796], [-2.484, 2.509, 7.228], [-6.286, 2.542, 7.247], [-0.796, 1.267, 7.596], [-3.631, 0.718, 7.706], [-0.757, 3.81, 7.702], [-5.897, 1.255, 9.059], [-3.083, 3.217, 9.101], [-5.81, 3.787, 9.154], [-0.362, 0.016, 9.394], [-4.152, 5.023, 9.566], [-2.184, 0.693, 9.977], [-0.677, 3.23, 10.437], [-5.977, 2.513, 10.848], [-2.501, 2.522, 10.997], [-4.317, 1.259, 11.238], [-7.042, 0.712, 11.294], [-4.213, 3.779, 11.329], [-2.153, 1.273, 12.707], [-6.491, 3.233, 12.733], [-2.053, 3.782, 12.785], [-3.835, -0.009, 13.067], [-0.363, 5.005, 13.118], [-5.649, 0.68, 13.64], [-4.152, 3.292, 14.226], [-2.188, 2.48, 14.46], [-6.032, 2.462, 14.57], [-0.528, 1.25, 14.706], [-3.23, 0.773, 14.927], [-0.473, 3.71, 14.9], [-0.67, 6.123, 17.013], [-5.519, 7.483, 17.217], [-3.143, 3.754, 17.034], [-3.284, 6.228, 16.838], [-0.571, 8.687, 16.895], [-5.534, 4.958, 17.076], [-1.904, 7.468, 19.096], [0.491, 4.063, 19.184], [-4.284, 5.836, 19.173], [-1.89, 4.949, 19.018], [0.49, 6.564, 19.229], [-4.297, 8.372, 19.255], [-0.708, 5.815, 21.302], [-5.54, 7.496, 21.302], [-3.124, 4.133, 21.302], [-3.124, 6.656, 21.302], [-0.708, 8.337, 21.302], [-5.54, 4.974, 21.302], [-1.916, 7.496, 23.399], [0.5, 4.133, 23.399], [-4.332, 5.815, 23.399], [-1.916, 4.974, 23.399], [0.5, 6.656, 23.399], [-4.332, 8.337, 23.399]]}, "structure_relaxed_by_DFT": {"cell_angstrom": [[0.0, 5.045, 0.0], [-7.248, 0.0, 0.0], [0.0, 0.0, 28.899]], "elements": ["O", "O", "O", "Hf", "Hf", "O", "O", "Hf", "Hf", "O", "O", "O", "O", "O", "O", "Hf", "Hf", "O", "O", "Hf", "Hf", "O", "O", "O", "O", "O", "O", "Hf", "Hf", "O", "O", "Hf", "Hf", "O", "O", "O", "Pd", "Pd", "Pd", "Cu", "Cu", "Cu", "Pd", "Pd", "Pd", "Cu", "Cu", "Cu", "Pd", "Pd", "Pd", "Cu", "Cu", "Cu", "Pd", "Pd", "Pd", "Cu", "Cu", "Cu"], "positions_angstrom": [[-2.454, 1.201, 5.5], [-6.848, 3.395, 5.515], [-2.361, 3.814, 5.672], [-4.039, 0.007, 5.947], [-0.706, 4.972, 5.973], [-5.944, 0.827, 6.04], [-4.441, 3.233, 6.796], [-2.484, 2.509, 7.228], [-6.286, 2.542, 7.247], [-0.796, 1.267, 7.596], [-3.631, 0.718, 7.706], [-0.757, 3.81, 7.702], [-5.897, 1.255, 9.059], [-3.083, 3.217, 9.101], [-5.81, 3.787, 9.154], [-0.362, 0.016, 9.394], [-4.152, 5.023, 9.566], [-2.184, 0.693, 9.977], [-0.676, 3.218, 10.419], [-5.975, 2.514, 10.843], [-2.497, 2.527, 10.997], [-4.32, 1.26, 11.231], [-7.027, 0.699, 11.282], [-4.211, 3.779, 11.322], [-2.147, 1.27, 12.68], [-6.493, 3.219, 12.713], [-2.04, 3.78, 12.772], [-3.826, -0.003, 13.051], [-0.359, 5.002, 13.106], [-5.641, 0.663, 13.636], [-4.147, 3.268, 14.169], [-2.176, 2.484, 14.452], [-6.016, 2.454, 14.547], [-0.528, 1.252, 14.665], [-3.212, 0.763, 14.894], [-0.448, 3.708, 14.881], [-0.659, 6.071, 16.942], [-5.507, 7.444, 17.145], [-3.138, 3.725, 16.933], [-3.287, 6.193, 16.807], [-0.561, 8.627, 16.88], [-5.528, 4.92, 17.044], [-1.912, 7.456, 19.024], [0.492, 4.056, 19.128], [-4.293, 5.818, 19.119], [-1.896, 4.934, 18.946], [0.477, 6.555, 19.148], [-4.295, 8.361, 19.165], [-0.711, 5.799, 21.213], [-5.544, 7.481, 21.213], [-3.128, 4.117, 21.213], [-3.127, 6.64, 21.213], [-0.711, 8.322, 21.213], [-5.544, 4.958, 21.213], [-1.919, 7.481, 23.31], [0.497, 4.117, 23.31], [-4.336, 5.799, 23.31], [-1.919, 4.958, 23.31], [0.497, 6.64, 23.31], [-4.335, 8.322, 23.31]]}, "run_times": ["search of a film's placings with PET-MAD (60 atoms): 57 s on 16 vCPUs (AMD EPYC).", "r²SCAN+rVV10 relaxation of a slab, 5 runs (24 to 60 atoms): 45 to 187 s each on 16 vCPUs (AMD EPYC).", "r²SCAN+rVV10 levels of a slab (60 atoms): 106 s on 16 vCPUs (AMD EPYC)."]}